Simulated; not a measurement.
{"material": "amorphous SiO₂/largely crystalline HfO₂ with an oxide layer of 75% Y and 25% Rb", "family": "dipole layers between amorphous silica and largely crystalline hafnia", "design": {"dopant": "Y", "codopant": "Rb", "share": 25}, "added_cations_1e14_per_cm2": {"Rb": 1.81, "Y": 5.44}, "method": "Learned potentials made this structure. NEP89 quenched the two films, and PET-MAD relaxed them, and then, with every mass set to 25 u, melted the middle of the stack at 5000 K, held it at 3200 K for 4.5 ps, cooled it to 1400 K in 9 ps and then to 100 K, and relaxed it. r²SCAN at 500 eV (PAW, Γ point, dipole correction) then relaxed it for up to 12 steps, towards 0.12 eV/Å. Atoms tagged 0 stayed where the potentials put them, and those tagged 2 moved as one body. The undoped stacks' and crystalline oxides' values were calculated beforehand in the DFT code, with the same PAW files. A threshold shift is the vacuum step of a blank, which is the same stack with a layer of HfO₂, less this stack's.", "check_against_measurements": "This method missed its check: for six elements, differences between mean shifts were 0.32 V off, where 0.25 was allowed and predicting no change gives 0.44. That supports a large change's direction, and not its size. The other quantities are unchecked. No measured shift was compared for Rb. Measured with Y alone, in other stacks: −0.14 V for 0.1 nm of its oxide, and −0.22 V for 0.7 nm (Zheng et al., IEEE Transactions on Electron Devices, 2022).", "limits": "There is no silicon channel, gate metal or fixed charge, and the layer was put at the interface by hand. The potentials have no explicit long-range electrostatics. PET-MAD's energies favour large dipoles more than r²SCAN's do, so it probably exaggerates differences between layers. The slab's free faces can set its gap. The melt's height is fixed by an assumed volume for each oxide, which the added thickness mostly repeats.", "note": "This is one small glass. Its step scatters from glass to glass by 0.6 to 1.2 V, depending on the layer, so only the mean of many is a prediction. A state's shares are as the DFT code divides it among the atoms, and another division would give other shares.", "zero_of_the_shifts": "The blank only adds HfO₂ to HfO₂, which should shift nothing, yet its vacuum step lies 0.26 ± 0.05 V from that of the stack with no layer, for an unknown cause. So the zero of these shifts is unsure by about that much, and those from the blank were mostly more negative than the measured ones.", "threshold_shift_of_all_cells_V": {"mean": -1.014, "standard_error": 0.09, "cells": 125, "mean_from_the_stack_with_no_layer": -0.749}, "r2SCAN": {"vacuum_step_hafnia_less_silica_eV": -0.844, "slab_gap_eV": 4.098, "highest_filled_state_shares": {"O": 0.94, "Si": 0.0, "Hf": 0.03, "Y": 0.02, "Rb": 0.0}, "lowest_empty_state_shares": {"O": 0.39, "Si": 0.0, "Hf": 0.61, "Y": 0.0, "Rb": 0.0}, "threshold_shift_V": -0.301, "largest_force_left_eV_per_angstrom": 0.105, "dopants": {"Rb": {"effective_coordination_number": 5.23, "oxygen_bond_angstrom": 3.039, "share_of_its_oxygens_on_Si": 0.73, "share_of_its_oxygens_on_Hf": 0.45}, "Y": {"effective_coordination_number": 5.02, "oxygen_bond_angstrom": 2.245, "share_of_its_oxygens_on_Si": 0.46, "share_of_its_oxygens_on_Hf": 0.65}}, "Si_O_Si_bridges": 40, "oxygens_on_one_Si": 16, "O_O_bonds": 0}, "structure_from_the_learned_potentials": {"cell_angstrom": [10.5, 10.5, 29.0], "elements": "O O O O O O O O O Si O O Si Si O Si Si Si O O O O O O O Si O O O O O Si O O O O O O O O O O Si Si Si O Si O O O Si O O O Si Si O O Si Si Si O Si O Si Si O O Si O Si Si O Hf O O Hf Hf Hf O O Hf Hf O O O O Hf O O O O Hf Hf Hf Hf Hf O O O O Hf Hf O O O Hf O Hf O O O Hf Hf O O Hf O O Hf O Hf O O O Hf Hf O O O O O O Hf O O O O O O O O O O Y Rb Y O O O Y O Rb O O O Y O Y O O Y", "tags": "011011101101010001010010001001110010000111001101111111010001000001001111211122121221111211221111112221122222122211212222221212211111221222121111111111111111111111", "positions_angstrom": [[2.528, 2.356, 7.581], [2.675, 8.407, 10.481], [8.929, 4.532, 13.639], [9.384, 2.866, 5.308], [2.277, 1.896, 11.966], [0.823, 2.051, 9.805], [7.142, 0.638, 15.97], [5.701, 1.542, 7.967], [4.599, 1.855, 10.455], [1.536, 7.605, 9.712], [9.777, 0.232, 5.578], [9.364, 7.106, 14.363], [1.121, 2.605, 8.355], [9.418, 2.974, 13.769], [4.651, 5.591, 5.039], [5.046, 5.304, 8.193], [5.757, 1.38, 6.354], [9.149, 8.992, 9.495], [10.267, 6.33, 7.394], [0.5, 2.664, 13.745], [6.161, 8.542, 7.696], [0.676, 4.146, 8.199], [4.408, 7.704, 12.367], [8.3, 8.687, 6.027], [2.06, 7.514, 8.179], [2.782, 2.344, 5.963], [3.753, 10.216, 11.823], [6.246, 7.569, 5.253], [6.214, 5.723, 7.161], [8.934, 10.154, 10.573], [1.424, 6.105, 10.303], [0.135, 5.365, 10.926], [2.756, 3.814, 5.275], [6.211, 10.37, 5.879], [7.12, 2.268, 10.134], [10.495, 1.789, 7.514], [9.468, 9.701, 8.033], [2.093, 6.323, 5.87], [4.251, 1.66, 5.741], [5.383, 8.902, 10.222], [0.04, 8.205, 9.823], [7.821, 7.978, 9.523], [6.706, 8.83, 6.199], [8.045, 3.649, 5.895], [4.078, 8.762, 11.203], [2.774, 3.95, 13.545], [3.29, 5.213, 5.857], [9.892, 6.317, 11.976], [8.718, 2.211, 12.489], [5.278, 6.562, 9.255], [3.776, 1.332, 11.784], [5.405, 3.944, 8.981], [7.378, 6.575, 12.793], [0.706, 4.043, 11.643], [1.117, 7.121, 6.908], [2.046, 6.052, 16.498], [1.428, 1.684, 5.314], [7.371, 4.934, 5.067], [9.78, 4.975, 8.16], [1.648, 3.214, 12.716], [6.162, 5.963, 5.556], [6.855, 2.518, 5.918], [9.676, 9.382, 6.462], [8.59, 4.231, 7.335], [10.389, 1.69, 5.882], [6.199, 7.948, 9.184], [3.717, 4.89, 7.388], [0.492, 8.458, 6.217], [8.871, 6.117, 13.221], [9.477, 5.049, 9.767], [5.701, 2.399, 9.347], [7.382, 2.203, 15.757], [3.544, 9.275, 23.961], [5.477, 6.05, 12.839], [2.099, 3.554, 19.12], [8.924, 8.259, 18.132], [1.795, 2.875, 23.531], [1.796, 8.124, 23.529], [3.569, 4.693, 18.589], [7.047, 6.834, 23.897], [3.493, 0.97, 19.943], [3.544, 5.46, 22.43], [5.295, 8.123, 23.529], [0.05, 0.392, 20.337], [5.45, 0.635, 18.253], [7.259, 7.793, 16.126], [7.041, 5.695, 20.283], [0.049, 0.21, 22.43], [0.13, 8.253, 19.858], [3.544, 1.206, 16.188], [0.043, 4.025, 23.954], [5.294, 9.59, 22.141], [1.532, 1.731, 19.746], [5.504, 1.712, 19.84], [5.368, 7.211, 19.92], [0.117, 9.597, 18.209], [9.244, 7.248, 16.362], [2.098, 8.938, 18.311], [0.046, 6.836, 23.897], [3.546, 1.585, 23.903], [1.796, 4.339, 22.139], [6.941, 4.452, 18.545], [3.572, 10.488, 17.737], [8.798, 9.594, 22.137], [1.797, 1.612, 21.949], [8.798, 6.865, 21.943], [8.795, 2.873, 23.524], [0.046, 9.277, 23.955], [8.778, 1.453, 19.811], [7.042, 4.023, 23.95], [5.292, 1.611, 21.943], [7.046, 1.584, 23.894], [8.796, 7.093, 19.785], [2.05, 7.558, 19.818], [5.295, 6.862, 21.946], [1.449, 0.793, 18.038], [5.294, 2.874, 23.524], [8.795, 4.342, 22.136], [8.801, 1.614, 21.941], [0.045, 5.459, 22.429], [1.798, 6.861, 21.946], [7.046, 0.207, 22.428], [2.849, 7.164, 15.73], [3.545, 4.026, 23.957], [2.063, 6.229, 18.216], [7.044, 5.459, 22.429], [3.545, 0.208, 22.434], [10.405, 5.709, 20.262], [3.826, 8.404, 20.12], [5.353, 5.979, 18.15], [3.588, 5.78, 20.287], [5.057, 3.435, 18.802], [1.798, 9.588, 22.137], [8.797, 8.126, 23.525], [7.028, 0.44, 20.366], [3.545, 6.834, 23.901], [0.046, 1.584, 23.901], [5.293, 4.34, 22.134], [6.98, 8.243, 19.66], [7.046, 9.275, 23.954], [7.315, 2.922, 19.762], [3.002, 4.664, 16.571], [10.19, 2.793, 19.386], [4.778, 8.958, 17.144], [5.111, 7.063, 16.192], [1.949, 9.404, 14.402], [7.023, 9.648, 17.587], [7.287, 3.264, 17.004], [8.909, 2.379, 15.161], [5.168, 5.506, 14.647], [9.288, 1.718, 10.396], [8.928, 0.357, 18.193], [7.888, 9.526, 13.639], [10.453, 8.828, 16.325], [6.364, 2.808, 14.624], [0.434, 5.792, 16.394], [0.167, 4.632, 18.466], [8.638, 5.685, 18.11], [4.116, 3.013, 15.009], [4.632, 1.764, 13.074], [5.552, 4.457, 11.822], [6.468, 2.71, 12.379]]}, "structure_after_r2SCAN": {"cell_angstrom": [10.5, 10.5, 29.0], "elements": "O O O O O O O O O Si O O Si Si O Si Si Si O O O O O O O Si O O O O O Si O O O O O O O O O O Si Si Si O Si O O O Si O O O Si Si O O Si Si Si O Si O Si Si O O Si O Si Si O Hf O O Hf Hf Hf O O Hf Hf O O O O Hf O O O O Hf Hf Hf Hf Hf O O O O Hf Hf O O O Hf O Hf O O O Hf Hf O O Hf O O Hf O Hf O O O Hf Hf O O O O O O Hf O O O O O O O O O O Y Rb Y O O O Y O Rb O O O Y O Y O O Y", "tags": "011011101101010001010010001001110010000111001101111111010001000001001111211122121221111211221111112221122222122211212222221212211111221222121111111111111111111111", "positions_angstrom": [[2.528, 2.356, 7.581], [2.687, 8.485, 10.471], [8.968, 4.668, 13.586], [9.384, 2.866, 5.308], [2.34, 2.038, 11.979], [0.84, 2.054, 9.808], [7.232, 0.957, 16.037], [5.701, 1.542, 7.967], [4.656, 1.933, 10.476], [1.554, 7.657, 9.714], [9.777, 0.232, 5.578], [9.469, 7.218, 14.409], [1.121, 2.605, 8.355], [9.475, 3.127, 13.782], [4.651, 5.591, 5.039], [5.046, 5.304, 8.193], [5.757, 1.38, 6.354], [9.151, 9.018, 9.505], [10.267, 6.33, 7.394], [0.557, 2.803, 13.756], [6.161, 8.542, 7.696], [0.676, 4.146, 8.199], [4.438, 7.832, 12.378], [8.3, 8.687, 6.027], [2.06, 7.514, 8.179], [2.782, 2.344, 5.963], [3.769, 10.326, 11.801], [6.246, 7.569, 5.253], [6.214, 5.723, 7.161], [8.956, 10.186, 10.584], [1.45, 6.163, 10.314], [0.143, 5.448, 10.929], [2.756, 3.814, 5.275], [6.211, 10.37, 5.879], [7.172, 2.313, 10.124], [10.495, 1.789, 7.514], [9.468, 9.701, 8.033], [2.093, 6.323, 5.87], [4.251, 1.66, 5.741], [5.37, 8.954, 10.188], [0.05, 8.24, 9.816], [7.82, 8.012, 9.533], [6.706, 8.83, 6.199], [8.045, 3.649, 5.895], [4.084, 8.858, 11.197], [2.819, 4.116, 13.542], [3.29, 5.213, 5.857], [9.915, 6.433, 11.962], [8.762, 2.287, 12.549], [5.285, 6.573, 9.249], [3.83, 1.442, 11.813], [5.432, 3.955, 8.974], [7.439, 6.764, 12.855], [0.721, 4.123, 11.64], [1.117, 7.121, 6.908], [2.23, 6.426, 16.549], [1.428, 1.684, 5.314], [7.371, 4.934, 5.067], [9.78, 4.975, 8.16], [1.701, 3.352, 12.725], [6.162, 5.963, 5.556], [6.855, 2.518, 5.918], [9.676, 9.382, 6.462], [8.59, 4.231, 7.335], [10.389, 1.69, 5.882], [6.197, 7.968, 9.19], [3.717, 4.89, 7.388], [0.492, 8.458, 6.217], [8.932, 6.27, 13.247], [9.494, 5.099, 9.768], [5.748, 2.418, 9.342], [7.457, 2.519, 15.795], [3.743, 9.716, 24.015], [5.546, 6.222, 12.886], [2.316, 3.949, 19.222], [9.122, 8.609, 18.17], [1.994, 3.315, 23.585], [1.995, 8.564, 23.583], [3.761, 5.09, 18.638], [7.246, 7.275, 23.952], [3.692, 1.352, 20.02], [3.743, 5.9, 22.484], [5.494, 8.564, 23.584], [0.247, 0.795, 20.393], [5.63, 1.007, 18.324], [7.441, 8.168, 16.167], [7.228, 6.088, 20.321], [0.248, 0.651, 22.484], [0.314, 8.655, 19.903], [3.727, 1.539, 16.255], [0.242, 4.466, 24.008], [5.493, 10.031, 22.195], [1.734, 2.118, 19.8], [5.705, 2.103, 19.894], [5.552, 7.609, 19.959], [0.29, 9.967, 18.23], [9.416, 7.584, 16.399], [2.267, 9.305, 18.338], [0.245, 7.276, 23.951], [3.746, 2.026, 23.957], [1.995, 4.78, 22.193], [7.12, 4.835, 18.57], [3.764, 10.845, 17.832], [8.997, 10.035, 22.191], [1.996, 2.053, 22.003], [8.998, 7.306, 21.997], [8.994, 3.313, 23.578], [0.245, 9.718, 24.009], [8.986, 1.838, 19.861], [7.242, 4.464, 24.004], [5.491, 2.052, 21.997], [7.246, 2.025, 23.948], [8.985, 7.472, 19.829], [2.238, 7.953, 19.875], [5.494, 7.303, 22.0], [1.659, 1.165, 18.101], [5.493, 3.314, 23.578], [8.994, 4.783, 22.19], [9.0, 2.055, 21.995], [0.244, 5.9, 22.483], [1.997, 7.302, 22.0], [7.245, 0.648, 22.482], [3.04, 7.525, 15.769], [3.744, 4.467, 24.011], [2.262, 6.624, 18.258], [7.243, 5.9, 22.483], [3.744, 0.649, 22.489], [10.611, 6.117, 20.307], [4.017, 8.815, 20.143], [5.539, 6.362, 18.176], [3.777, 6.199, 20.328], [5.241, 3.84, 18.913], [1.997, 10.028, 22.191], [8.996, 8.566, 23.58], [7.234, 0.85, 20.42], [3.744, 7.275, 23.955], [0.245, 2.025, 23.955], [5.492, 4.781, 22.189], [7.174, 8.63, 19.718], [7.245, 9.716, 24.008], [7.535, 3.31, 19.754], [3.141, 5.009, 16.628], [10.4, 3.169, 19.404], [4.96, 9.292, 17.239], [5.306, 7.439, 16.21], [2.168, 9.89, 14.558], [7.206, 10.007, 17.665], [7.342, 3.636, 16.994], [9.0, 2.634, 15.223], [5.253, 5.774, 14.717], [9.323, 1.744, 10.454], [9.116, 0.728, 18.246], [8.209, 9.805, 13.784], [10.59, 9.189, 16.318], [6.448, 3.06, 14.618], [0.621, 6.17, 16.458], [0.384, 5.013, 18.53], [8.832, 6.045, 18.142], [4.215, 3.327, 15.044], [4.686, 1.874, 13.104], [5.591, 4.592, 11.925], [6.514, 2.831, 12.394]]}, "run_times": ["melt and quench of 2 cells with the learned potential PET-MAD, 64 runs (162 atoms): 2,376 to 4,956 s each on 4 vCPUs (AMD EPYC, Intel Xeon).", "r²SCAN relaxation, 126 runs (162 atoms): 130 to 880 s each on 16 vCPUs (AMD EPYC, Intel Xeon).", "HSE06 single point, 4 runs (162 atoms): 788 to 1,684 s each on 16 vCPUs (Intel Xeon)."]}